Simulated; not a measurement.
{"formula": "Ti3NiZn2", "space_group": "P4/mmm", "property": "orbital make-up of the electronic states", "method": {"name": "r²SCAN, with Löwdin's projections of the states", "program": "our DFT code", "known_error": "In our tests on 61 crystals, our DFT code and VASP agreed within 0.05 eV on a centre and 1 point on a share nine times in ten, but another choice of orbitals often changes a share by 10 to 60% of itself, and typically moves a centre by 0.1 eV, or by 0.3 for an early metal's d and 0.7 for a metal's p."}, "notes": ["Our DFT code projects the states on free atoms' orbitals, made orthogonal by Löwdin's method, and our own script averages over energy, so counts and shares are approximate.", "A shell's centre is the mean energy of the middle 80% of its filled states, over all its element's atoms, and its marks are the means around their 10% and 90% points. Its count includes its share of the bonds, so a formally empty shell has one too.", "In our tests against measurement (in arXiv:1505.05245 and arXiv:2007.11150), r²SCAN put the d states of Zn and Cd 1.6 to 3.2 eV too high.", "Energies are from the Fermi level, and states are counted down to −12 eV, or −17 for Ti 3d and Zn 3d. A shell may have gaps between its marks, so its centre is a mean and needn't be a level. Weight in a distant band can pull a mark far out, and the centre too.", "Densities of states are of both spins, and are converged to about 5%, except beside narrow peaks and in dips. Those at the Fermi level are averaged over about 0.1 eV, so beside a steep edge they take in its tail.", "The rest of the states lies in shells that aren't named, such as most elements' outer s, or in no orbital, as between the atoms. Most metals' empty p shells aren't projected on, so their neighbours' counts and shares take in part of that weight.", "The remaining notes are on the crystal's structure and ground state.", "r²SCAN can give a metal moments that are too large, or that the real one lacks, and can choose the wrong order."], "structure": {"cell": {"a": 3.063, "c": 9.457}, "sites": [["Ti", "1a", 0, 0, 0], ["Ti", "2g", 0, 0, 0.3482], ["Ni", "1d", 0.5, 0.5, 0.5], ["Zn", "2h", 0.5, 0.5, 0.1746]], "relaxed_in": "r²SCAN", "starting_structure": "a calculated one from the Alexandria database"}, "values": {"filled_shells": {"Ti 3d": {"electrons_per_atom": 3.1, "centre_eV": -1.76, "lower_mark_eV": -4.4, "upper_mark_eV": -0.4}, "Ni 3d": {"electrons_per_atom": 8.8, "centre_eV": -2.55, "lower_mark_eV": -3.6, "upper_mark_eV": -1.2}, "Zn 3d": {"electrons_per_atom": 9.9, "centre_eV": -7.44, "lower_mark_eV": -7.7, "upper_mark_eV": -7.2}}, "states_at_the_fermi_level_per_eV_per_atom": 0.43, "mean_states_per_eV_per_atom_in_ranges_from_the_fermi_level": {"−1.5 to 0 eV": 0.79, "−0.3 to 0 eV": 0.49, "0 to 0.3 eV": 0.71, "0 to 1.5 eV": 1.09}, "shares_at_the_fermi_level_percent": {"Ti 3d": 64, "Ni 3d": 22, "the rest": 13}, "states_at_the_fermi_level_per_eV_per_atom_of_its_element": {"Ti 3d": 0.56, "Ni 3d": 0.57, "Zn 3d": 0.006}}, "ground_state": {"method": "r²SCAN", "program": "our DFT code", "energy_above_hull_meV_per_atom": 40, "magnetic_order": "ferrimagnetic"}, "notes_on_the_results": {"notes": ["Within 1.5 eV of the Fermi level the density of states, per eV and atom and averaged over about 0.1 eV, is highest (1.55) at the upper end of that range. Within 1.5 eV of the Fermi level it is lowest (0.43) at −0.05 eV."]}, "run_times": {"this_property": ["Our DFT code, r²SCAN single point with density of states (6 atoms, 576 k-points, 3,087-point k-mesh for the density of states, spin-polarised): 14 s on 16 vCPUs (AMD EPYC)."]}}